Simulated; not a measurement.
{"formula": "CeRu4P12", "space_group": "Im-3", "property": "relaxed structure and ground state", "method": {"name": "rVV10", "program": "VASP 6.6.1", "in_general": "The crystal is relaxed with density functional theory in VASP, a plane-wave PAW code, using rVV10, a nonlocal van der Waals functional, with spin. DFT starts from a learned potential's guess (PET-MAD or PET-OMat) where that lies near the starting structure, and from the starting structure too where the guess goes far. A few collinear magnetic orders are tried wherever a moment survives, and the relaxation keeps the starting symmetry unless such an order lowers it. All this is at 0 K, for perfectly ordered crystals, without zero-point energy, spin–orbit coupling or a Hubbard U. VASP gives the energies, forces and stresses, and our own optimiser moves the atoms and the cell, with the stress corrected for the finite cutoff."}, "notes": ["Ce's 4f electrons are in the valence. Functionals often place such levels poorly, and we haven't tested rVV10 on them."], "values": {"volume_Å3_per_atom": 16.06, "density_g_per_cm3": 5.57, "formation_energy_eV_per_atom": -0.627, "band_gap_eV": 0.17, "least_direct_gap_eV": 0.17, "magnetic_order": "none"}, "structure": {"cell": {"a": 8.173}, "sites": [["Ce", "2a", 0, 0, 0], ["Ru", "8c", 0.25, 0.25, 0.25], ["P", "24g", 0, 0.1428, 0.3558]], "relaxed_in": "rVV10", "starting_structure": "a calculated one from the Materials Project", "before_relaxation": {"space_group": "Im-3", "cell": {"a": 8.055}, "sites": [["Ce", "2a", 0, 0, 0], ["Ru", "8c", 0.25, 0.25, 0.25], ["P", "24g", 0, 0.1433, 0.3565]]}}, "notes_on_the_results": {"notes": ["Relaxed CeRu₄P₁₂: space group Im-3, 17 atoms in the primitive cell, 16.06 Å³ per atom, 5.57 g/cm³", "Neighbours: Ce has 12 P at 3.13 Å and 8 Ru at 3.54 Å. Ru has 6 P at 2.39 Å and 2 Ce at 3.54 Å [RuP₆ octahedron, angles 83 to 97°]. P has 2 P at 2.33 and 2.36 Å, 2 Ru at 2.39 Å and 1 Ce at 3.13 Å.", "Formation energy: −0.627 eV per atom, from fcc Ce (space group Fm-3m), hcp Ru (space group P6_3/mmc) and black P (space group Cmce; measured enthalpies usually start from red P or else from white P, which lies higher).", "Magnetism: no moments survive from a start with parallel spins. The first, coarse run had moments, which died in the relaxation.", "Band gap (rVV10): 0.17 eV, direct, at Γ."]}, "run_times": {"this_calculation": ["VASP, rVV10 single point, 3 runs (17 atoms): from 1.7 min (5×5×5 k-mesh) to 2.5 min (3×3×3 k-mesh, spin-polarised, light settings) on 32 vCPUs, summing to 6.5 min.", "The learned potential PET-OMat, finite-difference Hessian to precondition DFT's relaxation, 2 runs (17 atoms): 9 to 11 s each on 4 vCPUs (AMD EPYC).", "VASP, rVV10 relaxation, 2 runs (17 atoms, 5×5×5 k-mesh, spin-polarised, 4 steps): 6.6 to 8.2 min each on 32 vCPUs (AMD EPYC).", "VASP, rVV10 single point with band energies (17 atoms, 5×5×5 k-mesh, bands at 37 k-points): 2.5 min on 32 vCPUs (Intel Xeon).", "Together these used 13 vCPU-hours."]}}